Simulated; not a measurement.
{"formula": "CsMo2O2(PO4)(P2O7)", "space_group": "P2/c", "property": "electronic permittivity and Born charges", "method": {"name": "HSE06 perturbation theory, with the ions held, on the structure from r²SCAN+U (U = 2.7 eV on Mo), in its magnetic order", "program": "dft", "known_error": "In our tests of HSE06 on 15 magnetic insulators, beside four in which it gave no value or didn't finish, the electronic permittivity was typically 6% from the measured one, and no crystal's mean error was much over 10%, except in two compounds of Eu, whose values were 20 and 51% too high, but no tested crystal had a moment on a 4d or 5d metal."}, "notes": ["The indices and the reflectance, at normal incidence, hold well below the gap and above the vibrations, and the polarisability is by Clausius and Mossotti's relation. A single permittivity is a mean over directions, and the single index and the reflectance follow from the mean electronic permittivity. The principal indices are listed lowest first, and the birefringence is their spread.", "Tensors have x along a and y in the plane of a and b, and a Born tensor is that of the atom at its site's listed position, with a row for each direction of the field. An element's sites are numbered in the structure's order.", "The structure's stability wasn't tested in HSE06.", "The remaining notes are on the crystal's structure and ground state.", "The gap in r²SCAN+U may be too narrow, but a U on Mo or W can also open a gap in a crystal that is really a metal.", "r²SCAN+U can choose the wrong magnetic order, or give one to a crystal that really has none.", "A U can give moments to a compound with one d electron that really has none, as it does the metal SrVO₃, and VO₂, whose ions really pair."], "values": {"electronic_permittivity": 2.88, "refractive_index": 1.7, "principal_refractive_indices": [1.642, 1.71, 1.737], "birefringence": 0.095, "reflectance_below_the_gap": 0.067, "electronic_polarisability_Å3_per_formula_unit": 26.5, "electronic_permittivity_tensor": [[2.76, 0, -0.13], [0, 2.92, 0], [-0.13, 0, 2.96]], "born_charges_e": [{"site": "Cs", "mean": 1.38, "tensor": [[1.6, 0, -0.26], [0, 1.29, 0], [-0.13, 0, 1.27]]}, {"site": "Mo", "mean": 4.99, "tensor": [[4.54, 0.25, -0.18], [0.07, 5.17, -0.29], [-0.65, 0.19, 5.27]]}, {"site": "P1", "mean": 4.69, "tensor": [[3.87, 0, -0.38], [0, 5.04, 0], [0.36, 0, 5.15]]}, {"site": "P2", "mean": 3.84, "tensor": [[3.33, -0.11, -0.55], [-0.48, 3.99, -1.02], [-0.4, -0.84, 4.2]]}, {"site": "O1", "mean": -1.55, "tensor": [[-1.41, 0, -0.48], [0, -1.29, 0], [-0.66, 0, -1.94]]}, {"site": "O2", "mean": -1.37, "tensor": [[-2.3, -0.72, -0.08], [-0.53, -0.99, -0.04], [-0.03, -0.11, -0.84]]}, {"site": "O3", "mean": -1.87, "tensor": [[-1.37, -0.45, 0.64], [-0.45, -1.67, 1.27], [0.7, 1.15, -2.57]]}, {"site": "O4", "mean": -1.91, "tensor": [[-1.08, -0.1, 0.03], [-0.29, -2.79, -1.29], [-0.07, -1.42, -1.86]]}, {"site": "O5", "mean": -2.12, "tensor": [[-1.21, 0.37, -0.37], [0.62, -1.91, 1.34], [-0.81, 1.27, -3.23]]}, {"site": "O6", "mean": -2.06, "tensor": [[-1.8, 0.95, 0.75], [1.26, -2.6, -1.06], [0.93, -1.08, -1.78]]}, {"site": "O7", "mean": -1.76, "tensor": [[-2.15, 0.7, 0.32], [0.98, -1.72, -0.15], [0.55, -0.22, -1.41]]}]}, "structure": {"cell": {"a": 7.66, "b": 8.481, "c": 9.033, "beta": 101.32}, "sites": [["Cs", "2e", 0, 0.2016, 0.25], ["Mo", "4g", 0.2842, 0.2339, 0.9309], ["P", "2f", 0.5, 0.0462, 0.25], ["P", "4g", 0.3501, 0.4394, 0.6355], ["O", "2f", 0.5, 0.4649, 0.25], ["O", "4g", 0.0784, 0.1601, 0.9146], ["O", "4g", 0.2372, 0.3562, 0.7329], ["O", "4g", 0.2369, 0.4385, 0.0377], ["O", "4g", 0.3735, 0.1513, 0.14], ["O", "4g", 0.384, 0.0516, 0.8342], ["O", "4g", 0.4457, 0.3277, 0.5483]], "relaxed_in": "r²SCAN+U (U = 2.7 eV on Mo)", "starting_structure": "a calculated one from the Materials Project"}, "ground_state": {"method": "r²SCAN+U", "program": "dft", "energy_above_hull_meV_per_atom": 0, "magnetic_order": "antiferromagnetic"}, "run_times": {"this_property": ["HSE06 single point (38 atoms, 12 k-points, spin-polarised): 11 min on 16 vCPUs (Intel Xeon).", "HSE06 DFPT permittivity and Born charges with their ground state (38 atoms, 12 k-points, further k-points of its own for the field's response, spin-polarised): 15 min on 32 vCPUs (Intel Xeon).", "Together these used 11 vCPU-hours."]}}